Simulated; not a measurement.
{"formula": "ScAlCO", "space_group": "P6_3mc", "property": "relaxed structure and formation energy", "method": {"name": "r²SCAN", "program": "dft", "known_error": "On compounds other than oxides and halides in our tests, it missed measured formation enthalpies by 0.06 eV per atom and volumes by 1.6% on average. Its competing phases and elements may have used one too. Put on one zero, their energies agreed within 0.13 meV per atom in nine of ten, but about one magnetic run in fifty ended in another state."}, "notes": ["A learned potential took the relaxation's first steps, and DFT finished it. No distortion of lower symmetry was looked for, except any that an order of spins or orbitals brings, so the crystal may be unstable against one.", "The hull is built from a list of measured and predicted phases of these elements, in the same method. Most of those were relaxed by a learned potential and then loosely by DFT, which in a few left the potential's cell as it was.", "In our tests the cohesive energies of 22 transition metals missed by 0.4 eV per atom on average, and a compound carries its elements' errors in proportion.", "The gap in r²SCAN is typically 20 to 30% too narrow, by our tests."], "structure": {"cell": {"a": 3.245, "c": 10.177}, "sites": [["Sc", "2b", "1/3", "2/3", 0], ["Al", "2a", 0, 0, 0.2167], ["C", "2b", "1/3", "2/3", 0.6381], ["O", "2a", 0, 0, 0.3932]], "relaxed_in": "r²SCAN", "before_relaxation": {"source": "a calculated one from the Materials Project", "space_group": "P6_3mc", "cell": {"a": 3.241, "c": 10.172}, "sites": [["Sc", "2b", "1/3", "2/3", 0], ["Al", "2a", 0, 0, 0.2166], ["C", "2b", "1/3", "2/3", 0.6384], ["O", "2a", 0, 0, 0.3929]]}}, "values": {"formation_energy_eV_per_atom": -1.93, "energy_above_hull_meV_per_atom": 0, "cohesive_energy_eV_per_atom": 6.45, "band_gap_eV": 1.51, "gap_is_direct": false, "least_direct_gap_eV": 2.67, "density_g_per_cm3": 3.58, "volume_Å3_per_atom": 11.6, "magnetic_order": "none", "dimensions_of_bonding": 3, "is_polar": true, "nearest_neighbours_Å": {"Al–O": 1.8, "Al–C": 2.04, "Sc–O": 2.17}, "neighbours": {"Sc": "3 O at 2.17 Å, 3 C at 2.34 Å and 3 Al at 2.89 Å [ScO₃C₃ octahedron, angles 87 to 97°]", "Al": "1 O at 1.80 Å, 3 C at 2.04 Å and 3 Sc at 2.89 Å [AlOC₃ tetrahedron, angles 106 to 113°]", "C": "3 Al at 2.04 Å and 3 Sc at 2.34 Å", "O": "1 Al at 1.80 Å and 3 Sc at 2.17 Å"}, "shortest_distances_of_other_pairs_Å": {"Sc–Sc": 3.24, "Al–Al": 3.24}, "lowest_mixture_of_other_formulas": [{"formula": "ScAl3C3", "space_group": "P6_3/mmc", "share_of_atoms": 0.583, "formation_energy_eV_per_atom": -0.492, "structure_is_from": "the Materials Project"}, {"formula": "Sc2O3", "space_group": "Ia-3", "share_of_atoms": 0.417, "formation_energy_eV_per_atom": -3.857, "structure_is_from": "the Materials Project"}], "energy_above_that_mixture_meV_per_atom": -36}, "measured": ["Measured on ScAlCO (R-3m): volume 11.55 Å³/atom (293 K, diffraction)."], "notes_on_the_results": {"notes": ["Through its 3 C and 3 O, Sc shares edges with 6 Sc and 3 Al, and corners with 6 Al. Through its 3 C and 1 O, Al shares edges with 3 Sc, and corners with 6 Sc and 6 Al (Al–C–Al 106°).", "The formation energy is relative to hcp Sc (ferromagnetic in r²SCAN, unlike the real metal; the moments lower that metal by about 40 meV per Sc atom), fcc Al, graphite and O₂ molecules.", "Another structure of this formula, a measured one (COD 4104920) in space group R-3m, lies 15 meV per atom above the crystal.", "The relaxed crystal is itself among the listed phases, one from the Materials Project, and the Materials Project or the COD lists a sample in its space group.", "No moments survive from a start with parallel spins.", "The band gap is indirect, from Γ to M. The least direct gap lies at M."]}, "run_times": {"relaxation_and_ground_state": ["r²SCAN single point, 2 runs (8 atoms): 5 s (576 k-points) and 7 s (147 k-points, spin-polarised) on 4 vCPUs (AMD EPYC).", "r²SCAN relaxation (8 atoms, 147 k-points, 5 steps): 6 s on 4 vCPUs (Intel Xeon 6975P-C).", "r²SCAN single point with band energies, 3 runs (8 atoms, 147 k-points): from 7 s (bands at 10 k-points) to 10 s (bands at 78 k-points) on 4 vCPUs (AMD EPYC), summing to 25 s.", "Together these used 2.9 vCPU-minutes."]}}